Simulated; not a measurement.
{"material": "bilayer MgPSe₃", "family": "van der Waals bilayers", "design": {"layer": "MgPSe3"}, "joint": "bilayer MgPSe₃", "method": "Two layers in vacuum, at 0 K, with their atoms and lattice relaxed in r²SCAN+rVV10 (PAW, 500 eV, and 700 eV for the lattice). They are also pressed up to 1.2 Å closer and relaxed again, and the lower minimum is kept. Stiffnesses are those between the layers' centres of mass, with each plane of atoms free to move as a whole, and that for shear is the mean of two directions. The parted layers keep the joint's lattice. Where a crystal has two unlike gaps that alternate, only one is calculated. Band gaps are found on a k-mesh, where any spin–orbit shift is r²SCAN's, and any shift to HSE06 is interpolated from a mesh that may be coarser. Energies and forces have no spin–orbit coupling or dipole correction. No other stacking, magnetic order or charge-density wave is sought.", "check_against_measurements": {"summary": "Against the shear modes of few-layer graphene, hBN and 18 stacks of chalcogenides, measured by Raman scattering or pump and probe, the mean shear stiffness was 38% off in a change between two of them, and it met the check's bar only without Bi₂Te₃ (Zhao et al., 2014), which had been set aside beforehand. It was too low in every case, and by 26 to 62% in the tellurides, among them MnBi₂Te₄ (Bartram et al., 2022), the only magnet or ternary, and one crystal's softer direction was threefold off (Froehlicher et al., 2017). Against breathing modes the normal stiffness was too low in 17 of 20 crystals, and most of its error is from Bi₂Te₃ and MnBi₂Te₄, whose measurements others contradict. The gap was 0.15 Å wider on average than 26 bulk crystals' (Crystallography Open Database), or 0.08 Å without the four whose outermost atoms are pnictogens. The work of separation missed its bar, and at 0.19 J/m² off in a change did no better than predicting none.", "properties": {"shear stiffness": {"bar": "met", "least_change_taken_as_resolved": "40%"}, "normal stiffness": {"bar": "missed, with an error in a change of 76% on all 20 crystals, against a bar of 28%, and 104% for predicting no change", "least_change_taken_as_resolved": "80%"}, "gap between the layers": {"bar": "missed, with an error in a change of 0.33 Å, against a bar of 0.15, and 0.64 for predicting no change", "least_change_taken_as_resolved": "0.35 Å"}}, "failed": {"work of separation": "an error in a change of 0.19 J/m², against a bar of 0.10 and 0.19 for predicting no change"}}, "start": "The layers began as they lie in a measured crystal (the Crystallography Open Database's entry 1536197; Zeitschrift für anorganische und allgemeine Chemie 630, 51, 2004). Their gap began at 3.30 Å. Once relaxed, they were pressed 1.2 Å closer and relaxed again, which led to the same energy, within 0.002 J/m².", "spins": "The calculation has no spin polarisation.", "k_mesh": [10, 10], "values": {"normal_stiffness_GPa_per_nm": 43.1, "breathing_mode_per_cm": 29.7, "breathing_mode_share_of_rigid_motion": 1.0, "shear_stiffness_GPa_per_nm": 13.2, "shear_modes_per_cm": [16.5, 16.5], "gap_between_outermost_nuclei_angstrom": 3.336, "nearest_atoms": "Se–Se", "nearest_distance_angstrom": 3.95, "work_of_separation_J_per_m2": 0.235, "rigid_pull_angstrom_and_J_per_m2": [[-0.36, 0.041], [-0.18, 0.0086], [0.0, 0.0], [0.18, 0.0061], [0.36, 0.0206], [0.54, 0.0392], [0.72, 0.0591], [0.9, 0.0787], [1.08, 0.097]], "one_layer_as_it_lies_in_the_joint": {"method": "HSE06 plus r²SCAN's spin–orbit shift", "band_gap_eV": 3.02}, "bilayer": {"method": "HSE06 plus r²SCAN's spin–orbit shift", "band_gap_eV": 3.02}}, "structure_before_relaxing": {"lattice_angstrom": [[6.404, 0.0, 0.0], [-3.202, 5.546, 0.0], [0.0, 0.0, 25.92]], "symbols": ["Mg", "Mg", "Se", "Se", "Se", "Se", "Se", "Se", "P", "P", "Mg", "Mg", "Se", "Se", "Se", "Se", "Se", "Se", "P", "P"], "positions_angstrom": [[0.0, 0.0, 9.619], [3.202, 1.849, 9.569], [1.034, 1.861, 7.879], [-1.073, 1.883, 11.309], [-2.108, 3.72, 7.879], [-1.034, 5.534, 11.309], [1.073, 5.511, 7.879], [2.108, 3.675, 11.309], [0.0, 3.697, 8.488], [0.0, 3.697, 10.701], [3.202, 1.849, 16.351], [0.0, 3.697, 16.301], [4.236, 3.71, 14.611], [2.129, 3.732, 18.041], [4.296, 0.023, 14.611], [-1.034, 1.836, 18.041], [1.073, 1.814, 14.611], [-1.094, 5.523, 18.041], [0.0, 0.0, 15.219], [0.0, 0.0, 17.432]], "layer": [0, 0, 0, 0, 0, 0, 0, 0, 0, 0, 1, 1, 1, 1, 1, 1, 1, 1, 1, 1]}, "structure": {"lattice_angstrom": [[6.3907, 0.0, 0.0], [-3.1953, 5.5345, 0.0], [0.0, 0.0, 25.92]], "symbols": ["Mg", "Mg", "Se", "Se", "Se", "Se", "Se", "Se", "P", "P", "Mg", "Mg", "Se", "Se", "Se", "Se", "Se", "Se", "P", "P"], "positions_angstrom": [[0.0, 0.0, 9.596], [3.195, 1.845, 9.556], [1.041, 1.857, 7.863], [-1.071, 1.872, 11.292], [-2.108, 3.704, 7.863], [-1.039, 5.526, 11.292], [1.066, 5.508, 7.863], [2.11, 3.671, 11.292], [0.0, 3.69, 8.469], [0.0, 3.69, 10.689], [3.195, 1.845, 16.364], [0.0, 3.69, 16.324], [4.234, 3.698, 14.628], [2.129, 3.717, 18.057], [4.281, 0.018, 14.628], [-1.041, 1.832, 18.057], [1.071, 1.818, 14.628], [-1.088, 5.52, 18.057], [0.0, 0.0, 15.231], [0.0, 0.0, 17.451]], "layer": [0, 0, 0, 0, 0, 0, 0, 0, 0, 0, 1, 1, 1, 1, 1, 1, 1, 1, 1, 1]}, "run_times": ["r²SCAN+rVV10 relaxation of the lattice in the DFT code, 2 runs (20 atoms): 132 to 377 s each on 16 vCPUs (Intel Xeon).", "r²SCAN+rVV10 relaxation, 3 runs (10 to 20 atoms): 16 to 132 s each on 16 vCPUs (AMD EPYC, Intel Xeon).", "r²SCAN+rVV10 single points, 9 runs (20 atoms): 152 to 986 s each on 16 vCPUs (AMD EPYC, Intel Xeon).", "r²SCAN+rVV10 band edges, 4 runs (10 to 20 atoms): 8 to 20 s each on 16 vCPUs (AMD EPYC, Intel Xeon).", "r²SCAN spin–orbit band edges (10 atoms): 114 s on 16 vCPUs (Intel Xeon).", "HSE06 band edges, 2 runs (10 to 20 atoms): 39 to 77 s each on 16 vCPUs (AMD EPYC, Intel Xeon).", "r²SCAN spin–orbit band edges (20 atoms): 115 s on 60 vCPUs (AMD EPYC)."]}